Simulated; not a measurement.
{"formula": "Cs2TlPb2F7", "space_group": "C2/m", "property": "band gap", "method": {"name": "HSE06, without phonons or spin–orbit coupling, but for the values that name the coupling", "program": "dft", "known_error": "In our tests on ten halides of Tl or Pb, HSE06 without spin–orbit coupling missed the measured gap by 0.3 eV on average, either way."}, "notes": ["The change that spin–orbit coupling makes to the gap is from HSE06 made self-consistent with it.", "In our tests on five halides of Tl or Pb, HSE06's gap with the coupling was 0.4 to 1.0 eV narrower than the measured one.", "Coordinates of k are in the reciprocal axes of the conventional cell."], "values": {"band_gap_eV": 4.09, "gap_type": "indirect", "valence_top_at": "zone-boundary point k = (0, 1, 0)", "conduction_bottom_at": "zone-boundary point k = (0.5, 0.5, −0.5)", "least_direct_gap_eV": 4.33, "least_direct_gap_at": "zone-boundary point k = (0, 1, 0)", "band_gap_with_spin_orbit_eV": 3.81, "least_direct_gap_with_spin_orbit_eV": 4.03}, "structure": {"cell": {"a": 6.369, "b": 7.051, "c": 12.578, "beta": 103.27}, "sites": [["Cs", "4i", 0.1875, 0, 0.3722], ["Tl", "2a", 0, 0, 0], ["Pb", "4i", 0.4085, 0, 0.8073], ["F", "2b", 0, 0.5, 0], ["F", "4i", 0.2757, 0, 0.6064], ["F", "8j", 0.129, 0.2021, 0.8214]], "relaxed_in": "r²SCAN", "starting_structure": "a calculated one from the Alexandria database"}, "ground_state": {"method": "r²SCAN", "program": "dft", "energy_above_hull_meV_per_atom": 60, "band_gap_eV": 3.38, "band_gap_with_spin_orbit_eV": 3.08, "magnetic_order": "none"}, "run_times": {"this_property": ["HSE06 single point with band energies, 2 runs (12 atoms): 12 s (18 k-points, bands at 2 k-points) and 22 s (30 k-points, bands at 4 k-points) on 16 vCPUs (Intel Xeon).", "HSE06+SOC single point with band energies (12 atoms, 18 k-points, bands at 2 k-points): 2.1 min on 16 vCPUs (Intel Xeon).", "Together these used 43 vCPU-minutes."]}}